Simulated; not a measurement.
{"formula": "In2O3", "space_group": "Ia-3", "property": "a dopant's or impurity's charge states, levels and formation energy", "of": {"defect": "interstitial Ag"}, "series": ["Guests between the atoms in In2O3 (Ia-3)", "Ag between the atoms in different crystals"], "results": {"r²SCAN": {"method": {"name": "r²SCAN supercell at one k-point, searched from several starting structures in PBEsol, corrected for its size, and set against HSE06's band edges, with the energies of the states that are stable or nearly so from a larger supercell of 160 atoms", "program": "VASP 6.6.1 for the supercells and the alignment of the band edges, and our DFT code for the host's permittivities, gap in HSE06 and competing phases, with our own scripts for the search, the relaxations and the size correction", "known_error": "As it's run here, against 10 measured levels of interstitials (all in Si or Ge), this method was 0.08 eV off on average, or 7% of the gap (18% at worst), where guessing mid-gap is 27% off. Any that it didn't find in the gap (2) count as at its edge. That passed our mark. As it's run here, against 33 measured levels of 4d and 5d metals on a site (21 in Si or Ge), this method was 0.18 eV off on average, or 14% of the gap (35% at worst), and mostly too high, where guessing mid-gap is 26% off. Any that it didn't find in the gap (5) count as at its edge. That passed our mark. The tests of the method as it's run here weren't blind: the calculation, and our rules for which values count, were refined after results on those cases had been seen, though nothing was fitted to them. Formation energies were checked only for 8 interstitial 3d metals in Si, and were 0.43 eV (16%) from measured ones on average, and mostly too low.", "formation_energies": "They are VASP's, all lowered by 0.11 eV, which is our DFT code's difference from it on single points at a charge of +1, each with its own elements. That is because VASP's PAW files here are lighter."}, "values": {"host_band_gap_in_HSE06_eV": 2.6, "stable_charges": [3, 2, 1, 0], "transition_levels": [{"charges": "+3/+2", "above_valence_band_eV": 0.47, "below_conduction_band_eV": 2.13}, {"charges": "+2/+1", "above_valence_band_eV": 0.89, "below_conduction_band_eV": 1.72}, {"charges": "+1/0", "rests_on": "a hydrogen-like model with r²SCAN's band mass", "above_valence_band_eV": 2.58, "below_conduction_band_eV": 0.03, "kind": "shallow donor"}], "formation_energy_with_fermi_level_at_valence_band_top_eV": {"+3": -0.47, "+2": 0.01, "+1": 0.89, "0": 3.47}, "formation_energy_with_fermi_level_in_mid_gap_eV": 2.2, "growth_for_these_energies": {"favours_the_defect": "most", "chemical_potentials_from_elements_at_0_K_eV": {"Ag": 0.0}, "in_equilibrium_with": ["elemental Ag"]}, "unpaired_electrons": {"+3": 2, "+2": 1, "+1": 0}, "capture_of_a_carrier": {"charge_before": 2, "captures": "electron", "zero_phonon_line_eV": 1.72, "relaxation_energy_eV": 0.66, "mean_phonon_energy_meV": 55, "huang_rhys_factor": 12.0, "classical_barrier_to_nonradiative_capture_eV": 0.43, "emission_peak_if_radiative_eV": 1.06, "emission_width_at_300_K_eV": 0.5}}, "bader_charges": {"method": "Bader's partition of r²SCAN's density in our DFT code, on VASP's structures and spins, in units of e. They are usually much smaller than formal charges.", "by_the_cell's_charge": {"+3": {"guest": 0.93, "nearest_neighbours": [{"element": "In", "count": 4, "mean_charge": 1.93, "in_the_perfect_crystal": 1.96}, {"element": "O", "count": 6, "mean_charge": -1.17, "in_the_perfect_crystal": -1.3}]}, "+2": {"guest": 0.76, "nearest_neighbours": [{"element": "In", "count": 4, "mean_charge": 1.91, "in_the_perfect_crystal": 1.96}, {"element": "O", "count": 6, "mean_charge": -1.22, "in_the_perfect_crystal": -1.3}]}, "+1": {"guest": 0.54, "nearest_neighbours": [{"element": "In", "count": 4, "mean_charge": 1.9, "in_the_perfect_crystal": 1.96}, {"element": "O", "count": 6, "mean_charge": -1.27, "in_the_perfect_crystal": -1.3}]}}}, "second_code": {"method": "Our DFT code repeated the stable states in r²SCAN as single points on VASP's structures and spins, with its own PAW files and its own energies of the elements. It then searched each for a lower electronic state, with the spin free and the atoms held. The structures, the band edges, any change in a larger supercell and any hydrogen-like estimate are taken from the first calculation, so those aren't checked.", "levels_above_valence_band": {"(+3/+2)": {"VASP_eV": 0.47, "dft_eV": 0.49, "difference_as_percent_of_the_gap": 0.7}, "(+2/+1)": {"VASP_eV": 0.89, "dft_eV": 0.89, "difference_as_percent_of_the_gap": 0.3}}, "formation_energy_from_the_elements_in_mid_gap": {"VASP_eV": 2.3, "dft_eV": 2.2, "difference_as_percent": -4.6}, "search_by_charge": {"+3": "It found no state more than 0.05 eV lower.", "+2": "It found no state more than 0.05 eV lower.", "+1": "It found no state more than 0.05 eV lower."}}, "g0w0": {"method": "Our DFT code ran G₀W₀ from r²SCAN, without spin–orbit coupling, on the host's own cell, with a k-mesh of 2×2×2, and on the defect's closed shells, with the supercell's 80 sites and one k-point. A closed shell's quasiparticle gives the level with the atoms held, and our own code corrects that for the cell's size, taking its charge as a point. VASP's energy of the relaxation that follows is added where an electron leaves, and subtracted where one arrives. A level that takes several electrons at once is the mean of its steps. These levels weren't converged in the cell's size or checked against measurements, and a d or f level can depend strongly on the functional from which G₀W₀ starts.", "host's_gap_eV": 2.88, "levels": {"(+2/+1)": {"r²SCAN's_level_as_percent_of_HSE06's_gap": 34, "G₀W₀'s_level_above_its_valence_band_eV": 0.68, "as_percent_of_its_gap": 24, "steps": [{"from_charge": 1, "to_charge": 2, "G₀W₀'s_level_with_the_atoms_held_eV": 0.17, "r²SCAN's_relaxation_energy_eV": 0.44, "change_in_a_larger_supercell_eV": 0.07}]}}}}, "HSE06": {"method": {"name": "HSE06 supercell at one k-point, with the atoms relaxed from where r²SCAN left them after a search in PBEsol, and corrected for its size, with r²SCAN's changes of energy in a larger supercell of 160 atoms", "program": "Our DFT code, after the semilocal runs in VASP 6.6.1, with our own scripts for the search, the relaxations and the size correction", "known_error": "As it's run here, against 9 measured levels of interstitials (all in Si or Ge), this method was 0.13 eV off on average, or 12% of the gap (28% at worst), where guessing mid-gap is 26% off. Any that it didn't find in the gap (2) count as at its edge. That missed our pass mark, since it lacked over a fifth of the levels. It gave no value for 1 more. As it's run here, against 33 measured levels of 4d and 5d metals on a site (21 in Si or Ge), this method was 0.12 eV off on average, or 10% of the gap (32% at worst), and mostly too high, where guessing mid-gap is 26% off. Any that it didn't find in the gap (6) count as at its edge. That passed our mark. The tests of the method as it's run here weren't blind: the calculation, and our rules for which values count, were refined after results on those cases had been seen, though nothing was fitted to them."}, "values": {"host_band_gap_eV": 2.61, "stable_charges": [3, 2, 1, 0], "transition_levels": [{"charges": "+3/+2", "above_valence_band_eV": 0.17, "below_conduction_band_eV": 2.43}, {"charges": "+2/+1", "above_valence_band_eV": 0.6, "below_conduction_band_eV": 2.0}, {"charges": "+1/0", "rests_on": "a hydrogen-like model with r²SCAN's band mass", "above_valence_band_eV": 2.58, "below_conduction_band_eV": 0.03, "kind": "shallow donor"}]}}, "DD-RSH-CAM": {"method": {"name": "DD-RSH-CAM supercell at one k-point, with the atoms relaxed from where r²SCAN left them after a search in PBEsol, and corrected for its size, with r²SCAN's changes of energy in a larger supercell of 160 atoms", "program": "Our DFT code, after the semilocal runs in VASP 6.6.1, with our own scripts for the search, the relaxations and the size correction", "known_error": "As it's run here, against 9 measured levels of interstitials (all in Si or Ge), this method was 0.23 eV off on average, or 20% of the gap (54% at worst), and mostly too high, where guessing mid-gap is 26% off. Any that it didn't find in the gap (2) count as at its edge. That missed our pass mark, since it lacked over a fifth of the levels. It gave no value for 1 more. As it's run here, against 31 measured levels of 4d and 5d metals on a site (21 in Si or Ge), this method was 0.17 eV off on average, or 13% of the gap (32% at worst), and mostly too high, where guessing mid-gap is 25% off. Any that it didn't find in the gap (6) count as at its edge. That passed our mark. It gave no value for 2 more. The tests of the method as it's run here weren't blind: the calculation, and our rules for which values count, were refined after results on those cases had been seen, though nothing was fitted to them."}, "values": {"host_band_gap_eV": 3.68, "stable_charges": [3, 2, 1, 0], "further_charges_may_be_stable": true, "transition_levels": [{"charges": "+3/+2", "above_valence_band_eV": 0.89, "below_conduction_band_eV": 2.78}, {"charges": "+2/+1", "above_valence_band_eV": 1.19, "below_conduction_band_eV": 2.49}, {"charges": "+1/0", "rests_on": "a hydrogen-like model with r²SCAN's band mass", "above_valence_band_eV": 3.65, "below_conduction_band_eV": 0.03, "kind": "shallow donor"}], "capture_of_a_carrier": {"charge_before": 2, "captures": "electron", "zero_phonon_line_eV": 2.49, "relaxation_energy_eV": 0.97, "mean_phonon_energy_meV": 60, "huang_rhys_factor": 16.2, "classical_barrier_to_nonradiative_capture_eV": 0.6, "emission_peak_if_radiative_eV": 1.52, "emission_width_at_300_K_eV": 0.62}}}}, "formation_energy_from_the_elements_in_mid_gap": {"about": "The guest comes from its element at 0 K, and any atom that it replaces returns to its own, so no compound limits their chemical potentials. The Fermi level is in the middle of HSE06's gap, and each method has its own lowest charge there. The elements have r²SCAN's structures and magnetic orders in each method, but for weak moments and moves worth under 0.05 eV, and any change that r²SCAN found in a larger supercell is added in each. Unless it's noted otherwise, the r²SCAN and rev-vdW-DF2 values are VASP's, shifted by our DFT code's difference from it on single points in r²SCAN. The HSE06 value comes from the same code and supercells as its levels, with no dispersion forces. The rev-vdW-DF2 value comes from single points in VASP on r²SCAN's structures and spins, at each charge within 0.5 eV of the lowest in r²SCAN. HSE06's and rev-vdW-DF2's formation energies haven't been checked against measurements.", "r²SCAN": {"program": "VASP, shifted towards our DFT code", "charge": 1, "energy_eV": 2.2}, "HSE06": {"program": "our DFT code", "charge": 1, "energy_eV": 2.4, "by_charge_with_fermi_level_at_valence_band_top_eV": {"+3": 0.33, "+2": 0.5, "+1": 1.1}}, "rev-vdW-DF2": {"program": "VASP, shifted towards our DFT code", "charge": 1, "energy_eV": 2.26}, "agreement": {"on_the_sign": "they agree", "spread_eV": 0.2, "spread_as_percent_of_the_mean_size": 9}}, "explaining_quantities": {"about": "These are for the first supercell, and the charges that came out stable, except those whose energy is only an estimate. Each functional relaxes from the last one's structure, and stops once it's predicted to gain under 8 meV more (16 in r²SCAN, after its first step), so distances may be a few hundredths of an Å off its own minimum, or still the last one's. One k-point can split bonds that should be equal, by as much as 6% for a soft centre in a narrow gap, and so a splitting of that size doesn't show a real distortion. A guest's move off its site may be false too. Orbitals are Kohn–Sham ones at the supercell's one k-point, which misses the band edges, and count from that functional's own valence-band top with no correction for the cell's charge, so they aren't transition levels. The nearest atoms needn't all be bonded.", "host_band_edges_on_r²SCAN's_structure_with_the_mean_potentials_aligned": {"r²SCAN": {"valence_band_top_eV": 0.0, "conduction_band_bottom_eV": 1.66}, "HSE06": {"valence_band_top_eV": -0.75, "conduction_band_bottom_eV": 1.85}}, "host_static_permittivity_in_r²SCAN_principal_values": [10.5, 10.5, 10.5], "r²SCAN": {"moments_and_shares": "within VASP's atomic spheres", "by_charge": {"+3": {"nearest_atoms_Å": {"O": [2.21, 2.21, 2.21, 2.31, 2.31, 2.31], "In": [2.68, 2.69, 2.69, 2.69]}, "largest_move_of_a_host_atom_Å": 0.5, "the_cell's_moment_μB": 2, "moment_on_the_guest_μB": 0.49, "highest_filled_orbital": {"eV": -0.16, "percent_on_the_guest": 0}, "lowest_empty_orbital": {"eV": 0.43, "percent_on_the_guest": 32}}, "+2": {"nearest_atoms_Å": {"O": [2.23, 2.29, 2.31, 2.33, 2.39, 2.41], "In": [2.63, 2.65, 2.66, 2.67]}, "largest_move_of_a_host_atom_Å": 0.43, "the_cell's_moment_μB": 1, "moment_on_the_guest_μB": 0.28, "highest_filled_orbital": {"eV": 0.28, "percent_on_the_guest": 29}, "lowest_empty_orbital": {"eV": 0.53, "percent_on_the_guest": 35}}, "+1": {"nearest_atoms_Å": {"O": [2.37, 2.38, 2.38, 2.38, 2.38, 2.38], "In": [2.59, 2.59, 2.59, 2.63]}, "largest_move_of_a_host_atom_Å": 0.27, "the_cell's_moment_μB": 0, "highest_filled_orbital": {"eV": 0.58, "percent_on_the_guest": 36}, "lowest_empty_orbital": {"eV": 2.45, "percent_on_the_guest": 3}}}}, "HSE06": {"moments_and_shares": "Hirshfeld's and Voronoi's, in our DFT code", "by_charge": {"+3": {"nearest_atoms_Å": {"O": [2.2, 2.2, 2.2, 2.3, 2.3, 2.3], "In": [2.69, 2.69, 2.69, 2.69]}, "largest_move_of_a_host_atom_Å": 0.51, "the_cell's_moment_μB": 2, "moment_on_the_guest_μB": 0.54, "highest_filled_orbital": {"eV": -0.17, "percent_on_the_guest": 0}, "lowest_empty_orbital": {"eV": 1.37, "percent_on_the_guest": 29}}, "+2": {"nearest_atoms_Å": {"O": [2.21, 2.27, 2.29, 2.32, 2.39, 2.41], "In": [2.64, 2.65, 2.67, 2.67]}, "largest_move_of_a_host_atom_Å": 0.44, "the_cell's_moment_μB": 1, "moment_on_the_guest_μB": 0.34, "highest_filled_orbital": {"eV": 0.33, "percent_on_the_guest": 20}, "lowest_empty_orbital": {"eV": 1.52, "percent_on_the_guest": 35}}, "+1": {"nearest_atoms_Å": {"O": [2.38, 2.38, 2.38, 2.38, 2.38, 2.38], "In": [2.58, 2.59, 2.59, 2.63]}, "largest_move_of_a_host_atom_Å": 0.27, "the_cell's_moment_μB": 0, "highest_filled_orbital": {"eV": 0.46, "percent_on_the_guest": 25}, "lowest_empty_orbital": {"eV": 3.39, "percent_on_the_guest": 2}}}}, "DD-RSH-CAM": {"moments_and_shares": "Hirshfeld's and Voronoi's, in our DFT code", "by_charge": {"+3": {"nearest_atoms_Å": {"O": [2.18, 2.18, 2.18, 2.31, 2.32, 2.32], "In": [2.68, 2.69, 2.69, 2.69]}, "largest_move_of_a_host_atom_Å": 0.52, "the_cell's_moment_μB": 2, "moment_on_the_guest_μB": 0.5, "highest_filled_orbital": {"eV": -0.16, "percent_on_the_guest": 0}, "lowest_empty_orbital": {"eV": 2.85, "percent_on_the_guest": 28}}, "+2": {"nearest_atoms_Å": {"O": [2.17, 2.24, 2.27, 2.32, 2.39, 2.41], "In": [2.63, 2.64, 2.67, 2.67]}, "largest_move_of_a_host_atom_Å": 0.44, "the_cell's_moment_μB": 1, "moment_on_the_guest_μB": 0.37, "highest_filled_orbital": {"eV": 0.38, "percent_on_the_guest": 17}, "lowest_empty_orbital": {"eV": 2.96, "percent_on_the_guest": 38}}, "+1": {"nearest_atoms_Å": {"O": [2.38, 2.38, 2.38, 2.39, 2.39, 2.39], "In": [2.6, 2.6, 2.6, 2.64]}, "largest_move_of_a_host_atom_Å": 0.28, "the_cell's_moment_μB": 0, "highest_filled_orbital": {"eV": 0.43, "percent_on_the_guest": 21}, "lowest_empty_orbital": {"eV": 4.5, "percent_on_the_guest": 2}}}}}, "structure": {"host": {"relaxed_in": "r²SCAN", "relaxed_by": "our DFT code", "cell": {"a": 10.157}, "sites": [["In", "8a", 0, 0, 0], ["In", "24d", 0.2839, 0, 0.25], ["O", "48e", 0.0954, 0.1401, 0.6322]], "starting_structure": "a measured one from the Crystallography Open Database"}, "defect_in_r²SCAN": {"supercell_vectors_Å": [[0.0, 0.0, -10.157], [0.0, 10.157, 0.0], [10.157, 0.0, 0.0]], "the_16_nearest_atoms_from_the_guest_by_charge_Å": {"+3": [["O", 0.13, 0.07, -2.21], ["O", 0.07, -2.21, 0.13], ["O", -2.21, 0.13, 0.07], ["O", 2.29, 0.07, -0.3], ["O", -0.3, 2.29, 0.07], ["O", 0.07, -0.3, 2.29], ["In", -1.55, -1.55, -1.55], ["In", 1.77, -1.42, 1.43], ["In", 1.43, 1.78, -1.42], ["In", -1.42, 1.43, 1.78], ["O", 2.47, 2.85, 0.14], ["O", 2.85, 0.14, 2.47], ["O", 0.14, 2.47, 2.85], ["O", -0.26, -2.73, -2.65], ["O", -2.65, -0.26, -2.73], ["O", -2.73, -2.65, -0.26]], "+2": [["O", -2.23, 0.11, 0.08], ["O", 0.14, 0.05, -2.28], ["O", 2.29, 0.05, -0.31], ["O", 0.06, -2.32, 0.17], ["O", -0.36, 2.36, 0.1], ["O", 0.07, -0.36, 2.39], ["In", 1.36, 1.75, -1.41], ["In", -1.5, -1.56, -1.51], ["In", -1.4, 1.39, 1.78], ["In", 1.7, -1.47, 1.43], ["O", 2.45, 2.81, 0.13], ["O", 2.83, 0.08, 2.46], ["O", 0.12, 2.44, 2.87], ["O", -2.66, -0.32, -2.71], ["O", -2.75, -2.67, -0.27], ["O", -0.28, -2.78, -2.65]], "+1": [["O", 2.33, 0.0, -0.44], ["O", -0.01, -0.44, 2.34], ["O", -0.44, 2.34, 0.0], ["O", -0.01, -2.38, 0.08], ["O", 0.07, -0.01, -2.38], ["O", -2.38, 0.08, -0.01], ["In", 1.64, -1.51, 1.3], ["In", 1.3, 1.65, -1.51], ["In", -1.51, 1.3, 1.65], ["In", -1.52, -1.51, -1.52], ["O", 2.76, 0.03, 2.37], ["O", 2.37, 2.76, 0.03], ["O", 0.03, 2.37, 2.76], ["O", -0.38, -2.81, -2.72], ["O", -2.82, -2.72, -0.38], ["O", -2.73, -0.37, -2.81]]}}}, "notes": {"on all the methods": ["Charges from +3 to −1 were calculated, in a supercell of 80 atoms whose images lie 10.2 Å apart. There, at one mean-value k-point, away from Γ, VASP relaxed 52 defect structures with PBEsol, and then, with r²SCAN, the best at each charge that the defect held. A relaxation stops, often at its first step in the second functional, once it is predicted to gain under 4 meV more in the first or 8 meV in the second (16 after its first step), and that gain is counted. One that runs out of steps may have up to 50 meV left. The size correction (after Kumagai and Oba) uses a static permittivity of 10.5. Of the structures in PBEsol, 36 began from random places, at charges of +3, +2 and +1. Where PBEsol left other forms near the best there, the lowest few were relaxed in r²SCAN too. That stage found no clearly lower state that is counted.", "Only its likeliest places and some random ones were calculated, so a lower one may have been missed.", "A guest that takes a host atom's site, and leaves that atom between the others, can count as this defect too, but the search often misses such forms. The values aren't compared with those of the two as separate defects, which may cost less.", "Only the nearest neighbours are listed, so longer bonds may be left out.", "Every value leaves out spin–orbit coupling, which in r²SCAN hardly changes the host's gap.", "The host was relaxed with its symmetry kept. On a coarser k-mesh that both codes took, VASP's gap with the supercell's PAW files differs from our DFT code's in HSE06 by +0.003 eV (+0.1%), and in DD-RSH-CAM by −0.003 eV (−0.1%).", "DD-RSH-CAM's share of exact exchange comes from the electronic permittivity in r²SCAN, and wasn't made self-consistent. Fitted to the screening in the random-phase approximation on r²SCAN's bands, its inverse range is 1.40 Å⁻¹.", "The search can still miss a lower structure. In 91 settled defects of a random sample, twelve further random starting structures at each charge that they held lowered the least energy at some Fermi level by over 0.1 eV in 11, in r²SCAN's first supercell. The median of those falls was 0.4 eV (17% of the gap), and the largest 1.9 eV. Counting unstable charges too, 27 of 424 states fell by over 0.1 eV. This record's values include no such further random structures.", "To scale any error here, 0.1 eV is 3.8% of this crystal's gap in HSE06. The tests and other runs of ours that the methods' notes cite mostly used earlier builds of the programs."], "on r²SCAN": ["Aligned by the mean electrostatic potential, HSE06's valence-band top lies 0.75 eV below r²SCAN's, and its conduction-band bottom 0.19 eV above r²SCAN's, whose gap is 1.66 eV with the supercell's settings. Unless it is said below, a deep level stays put while those edges move, so its depth changes by that edge's shift.", "With r²SCAN, VASP also relaxed the states that are stable or nearly so in a larger supercell, of 160 atoms whose images lie 14.4 Å apart, and corrected them likewise. That changed their energies by −0.15 eV at +3, −0.05 eV at +2 and +0.02 eV at +1. The results include those changes, while the structures and the relaxation that follows a capture are the first cell's. Any other charge takes the change of the nearest one that was repeated. Counting from the valence-band top, the first cell alone gave (+3/+2) at 0.37 eV; (+2/+1) at 0.82 eV; (+1/0) shallow, about 0.026 eV from the conduction-band bottom by a hydrogen-like model. A still larger cell might move (+3/+2) by up to as much again, either way.", "The level (+1/0) is shallow: no deeper state of its electron was found by a search that began in PBEsol, and a hydrogen-like model with a calculated band mass of 0.21 free-electron masses binds it by roughly 0.026 eV.", "At a charge of +1, it has 6 O at 2.38 Å and 4 In at 2.59 to 2.63 Å. At a charge of +2, with one unpaired electron and 64% of the atoms' spin on one Ag and two O, it has 6 O at 2.23 to 2.41 Å and 4 In at 2.63 to 2.67 Å. At a charge of +3, with two unpaired electrons and 58% of the atoms' spin on one Ag and three O, it has 6 O at 2.21 to 2.31 Å and 4 In at 2.69 Å.", "At a charge of +2 the defect can capture an electron from the conduction-band bottom, which frees 1.72 eV. The atoms then move, by 2.6 amu^½ Å in mass-weighted distance, and give 0.66 eV to phonons, so the emission peaks at 1.06 eV. Of that relaxation, 0.26 eV is the correction for the cell's size, mostly for the ions' polarisation beyond it. The motion and its forces are only those within the cell. By the forces that set off that motion, the phonons' mean energy is 55 meV, and so the Huang–Rhys factor is 12. That makes the band 0.45 eV wide at half its height in the cold, and 0.50 eV at 300 K. The two states' parabolas cross 0.43 eV up, which is the classical barrier to capture without light. Any error in HSE06's gap passes into these energies. Stiff modes rule the phonons' mean energy, so the Huang–Rhys factor is a lower bound. This isn't the light of a transition within Ag's own d or f shells, which wasn't calculated. In our tests of an earlier version of this method in GaN, emission peaks were 0.15 to 0.9 eV too low, or 4 to 26% of its gap.", "Where Ag has a partly filled d or f shell, its levels are less sure, since r²SCAN misplaces such a shell.", "With the Fermi level less than 0.16 eV above the valence-band top its energy is below zero, so it would form until it had pushed the Fermi level back.", "The size correction reaches 2.1 eV in the first supercell, so the energy at a charge of +3 is less sure. The level (+3/+2) lies inside r²SCAN's own valence band, and would leave the gap if it moved with that edge to HSE06's. By this method, the last hole at a charge of +3 is bound hardly more deeply, if at all, than one that traps itself in the perfect crystal, which gains 0.34 eV with its self-interaction avoided. So it may belong or pass to the host, and that charge may not be stable. HSE06 often makes so wide a gap too narrow, by a few tenths of an eV or, in the widest, by over 2 eV, so levels may lie further from one edge or both than is given, and one just inside the true gap may be missed. The edges' error also passes into the formation energies of charged states, and of those with a shallow or localised carrier.", "The chemical potentials rest on energies at 0 K in r²SCAN, by our DFT code, of the elements, the host and any competing phases, each relaxed within its symmetry and searched for lower magnetic states in small cells. Those phases were picked from lists of known and predicted crystals by earlier calculations and learned potentials' estimates, so one may have been missed. Unmeasured cells that seem to be only the host with a little of the guest weren't counted."], "on HSE06": ["Our DFT code then relaxed the perfect cell and four of the defect's structures in HSE06, on the same lattice. The perfect cell's atoms hardly moved. The valence-band top and the gap of 2.61 eV are HSE06's by our DFT code for the crystal's own cell, whose atoms were relaxed likewise, but on a k-mesh and with its symmetry kept. That hardly changed the gap.", "At each structure's end our DFT code searched for a lower electronic state, with the net spin free. The atoms were held in that search, so it can miss a state that is lower only once they have moved. For the states that count it found none more than 0.03 eV lower.", "With r²SCAN, VASP also relaxed the states that are stable or nearly so in a larger supercell, of 160 atoms whose images lie 14.4 Å apart, and corrected them likewise. That changed their energies by −0.15 eV at +3, −0.05 eV at +2 and +0.02 eV at +1. HSE06 wasn't run in that cell, and its energies at those charges are given the same changes. A still larger cell might move a level by up to as much again, either way. Any other charge takes the change of the nearest one that was repeated.", "As the Fermi level rises through the gap, the defect's charge goes from +3 to +2, then +1, then 0. (+3/+2) lies 0.17 eV above the valence-band top and 2.43 eV below the conduction-band bottom. (+2/+1) lies 0.60 eV above the valence-band top and 2.00 eV below the conduction-band bottom. (+1/0) is shallow: no deeper state of its electron was found, and a hydrogen-like model with a calculated band mass of 0.21 free-electron masses binds it by roughly 0.026 eV. No negative state was found to be stable in the gap.", "Counting from the valence-band top, the study from r²SCAN's energies, in the same gap, has (+3/+2) at 0.47 eV; (+2/+1) at 0.89 eV; (+1/0) shallow, about 0.026 eV from the conduction-band bottom by a hydrogen-like model.", "At a charge of +1, it has 6 O at 2.38 Å and 4 In at 2.58 to 2.63 Å. At a charge of +2, with one unpaired electron and 69% of the atoms' spin on one Ag and two O, it has 6 O at 2.21 to 2.41 Å and 4 In at 2.64 to 2.67 Å. At a charge of +3, with two unpaired electrons and 62% of the atoms' spin on one Ag and three O, it has 6 O at 2.20 to 2.30 Å.", "In HSE06 some of the charge is in a band at a charge of 0, so that state is left out.", "The defect's own relaxation in HSE06 gained 0.02 eV at +3, 0.03 eV at +2 and 0.02 eV at +1.", "At a charge of +2 the defect can capture an electron from the conduction-band bottom, which frees 2.00 eV. Of that relaxation, 0.25 eV is the correction for the cell's size, mostly for the ions' polarisation beyond it. The motion and its forces are only those within the cell. By the forces that set off that motion, the phonons' mean energy is 57 meV, and so the Huang–Rhys factor is 14. That makes the band 0.50 eV wide at half its height in the cold, and 0.55 eV at 300 K. The two states' parabolas cross 0.49 eV up, which is the classical barrier to capture without light. Any error in HSE06's gap passes into these energies. Stiff modes rule the phonons' mean energy, so the Huang–Rhys factor is a lower bound. This isn't the light of a transition within Ag's own d or f shells, which wasn't calculated. This hybrid's light, as it's calculated here, wasn't checked against measurement.", "Where Ag has a partly filled d or f shell, its levels are less sure, since its starting structures and spins come from semilocal functionals, and a hybrid too can misplace such a shell. That near the valence-band top, and at so high a charge, (+3/+2) may not lie in the gap at all, given the error of the correction for the cell's size.", "These further numbers aren't settled. A state at a charge of 0 isn't counted, since some of the charge is in a band. If it is counted, then by HSE06's own states, at +3, +2, +1 and 0, (+1/0) lies 0.53 eV inside the conduction band. The energy of so spread an electron depends on the cell. At its one k-point, the perfect crystal's lowest empty level lies 0.93 eV above the conduction-band bottom, and the electron gains up to 0.12 eV by exchange with itself.", "A shallow level's depth isn't the hybrid's own, since the model takes the mass and permittivity that the study in r²SCAN used. In the study in r²SCAN, the last hole at a charge of +3 is bound hardly more deeply, if at all, than one that traps itself in the perfect crystal, which gains 0.34 eV with its self-interaction avoided. So it may belong or pass to the host, and that charge may not be stable. HSE06 often makes so wide a gap too narrow, by a few tenths of an eV or, in the widest, by over 2 eV, so levels may lie further from one edge or both than is given, and one just inside the true gap may be missed."], "on DD-RSH-CAM": ["Our DFT code then relaxed the perfect cell and four of the defect's structures in DD-RSH-CAM, on the same lattice. The perfect cell's atoms moved by up to 0.01 Å, which gained 0.03 eV, and the defect's structures were given the same moves beforehand. The valence-band top and the gap of 3.68 eV are DD-RSH-CAM's by our DFT code for the crystal's own cell, whose atoms were relaxed likewise, but on a k-mesh and with its symmetry kept. That hardly changed the gap. DD-RSH-CAM's share of exact exchange falls from 100% at short range to 23% at long range, which is the inverse of the crystal's electronic permittivity, and is half way between at 0.3 Å.", "At each structure's end our DFT code searched for a lower electronic state, with the net spin free. The atoms were held in that search, so it can miss a state that is lower only once they have moved. For the states that count it found none more than 0.03 eV lower.", "With r²SCAN, VASP also relaxed the states that are stable or nearly so in a larger supercell, of 160 atoms whose images lie 14.4 Å apart, and corrected them likewise. That changed their energies by −0.15 eV at +3, −0.05 eV at +2 and +0.02 eV at +1. DD-RSH-CAM wasn't run in that cell, and its energies at those charges are given the same changes. A still larger cell might move a level by up to as much again, either way. Any other charge takes the change of the nearest one that was repeated.", "As the Fermi level rises through the gap, the defect's charge goes from +3 to +2, then +1, then 0. (+3/+2) lies 0.89 eV above the valence-band top and 2.78 eV below the conduction-band bottom. (+2/+1) lies 1.19 eV above the valence-band top and 2.49 eV below the conduction-band bottom. (+1/0) is shallow: no deeper state of its electron was found, and a hydrogen-like model with a calculated band mass of 0.21 free-electron masses binds it by roughly 0.026 eV. No negative state was found to be stable in the gap.", "Counting from the valence-band top, the study from r²SCAN's energies, in HSE06's gap of 2.6 eV, has (+3/+2) at 0.47 eV; (+2/+1) at 0.89 eV; (+1/0) shallow, about 0.026 eV from the conduction-band bottom by a hydrogen-like model. That puts (+3/+2) 2.13 eV and (+2/+1) 1.72 eV below HSE06's conduction-band bottom.", "At a charge of +1, it has 6 O at 2.38 Å and 4 In at 2.60 to 2.64 Å. At a charge of +2, with one unpaired electron and 71% of the atoms' spin on one Ag and two O, it has 6 O at 2.17 to 2.41 Å and 1 In at 2.63 Å. At a charge of +3, with two unpaired electrons and 69% of the atoms' spin on one Ag and three O, it has 6 O at 2.18 to 2.32 Å.", "In DD-RSH-CAM some of the charge is in a band at a charge of 0, so that state is left out.", "The defect's own relaxation in DD-RSH-CAM gained 0.07 eV at +3, 0.07 eV at +2 and 0.04 eV at +1.", "At a charge of +2 the defect can capture an electron from the conduction-band bottom, which frees 2.49 eV. The atoms then move, by 2.9 amu^½ Å in mass-weighted distance, and give 0.97 eV to phonons, so the emission peaks at 1.52 eV. Of that relaxation, 0.26 eV is the correction for the cell's size, mostly for the ions' polarisation beyond it. The motion and its forces are only those within the cell. By the forces that set off that motion, the phonons' mean energy is 60 meV, and so the Huang–Rhys factor is 16. That makes the band 0.57 eV wide at half its height in the cold, and 0.62 eV at 300 K. The two states' parabolas cross 0.60 eV up, which is the classical barrier to capture without light. Any error in DD-RSH-CAM's gap passes into these energies. Stiff modes rule the phonons' mean energy, so the Huang–Rhys factor is a lower bound. This isn't the light of a transition within Ag's own d or f shells, which wasn't calculated. This hybrid's light, as it's calculated here, wasn't checked against measurement.", "Where Ag has a partly filled d or f shell, its levels are less sure, since its starting structures and spins come from semilocal functionals, and a hybrid too can misplace such a shell.", "These further numbers aren't settled. A state at a charge of 0 isn't counted, since some of the charge is in a band. If it is counted, then by DD-RSH-CAM's own states, at +3, +2, +1 and 0, (+1/0) lies 0.28 eV inside the conduction band. The energy of so spread an electron depends on the cell. At its one k-point, the perfect crystal's lowest empty level lies 0.96 eV above the conduction-band bottom, and the electron gains up to 0.41 eV by exchange with itself.", "A shallow level's depth isn't the hybrid's own, since the model takes the mass and permittivity that the study in r²SCAN used. In the study in r²SCAN, the last hole at a charge of +3 is bound hardly more deeply, if at all, than one that traps itself in the perfect crystal, which gains 0.34 eV with its self-interaction avoided. So it may belong or pass to the host, and that charge may not be stable. In our tests on oxides of Zn, Cd or main-group metals, DD-RSH-CAM's gap was usually wider than the measured one, in nine of them by 0.7 eV on average. So this gap may be too wide, and levels may lie nearer one edge or both than is given.", "The search can miss holes that are trapped on separate anions, and the hybrid was given a further start for them only where its notes say so, on one choice of atoms. So a state with several holes may lie lower than any here, by some tenths of an eV or more, which would move or add levels on the valence band's side.", "No charge more positive than +3 was calculated, though it may reach one, so a level may be missing, and the formation energy too high."]}, "run_times": ["HSE06 single point, with a search for lower states, in our DFT code (80 atoms): 14 s on one H100.", "HSE06 relaxation, with a search for lower states, in our DFT code, 5 runs (80 to 81 atoms): 13 to 33 s each on one H200.", "HSE06 band edges of the host in our DFT code (40 atoms): 54 s on 16 vCPUs (AMD EPYC).", "HSE06 relaxation of the host's own cell in our DFT code (40 atoms): 105 s on 8 vCPUs (AMD EPYC).", "HSE06 band edges of the host in our DFT code (40 atoms): 225 s on 8 vCPUs (Intel Xeon).", "DD-RSH-CAM single point, with a search for lower states, in our DFT code (80 atoms): 454 s on 8 vCPUs (AMD EPYC).", "DD-RSH-CAM relaxation, with a search for lower states, in our DFT code (80 atoms): 398 s on 8 vCPUs (AMD EPYC).", "DD-RSH-CAM band edges of the host in our DFT code (40 atoms): 102 s on 16 vCPUs (AMD EPYC).", "DD-RSH-CAM relaxation of the host's own cell in our DFT code (40 atoms): 226 s on 8 vCPUs (Intel Xeon).", "DD-RSH-CAM band edges of the host in our DFT code (40 atoms): 318 s on 8 vCPUs (AMD EPYC).", "DD-RSH-CAM relaxation, with a search for lower states, in our DFT code, 4 runs (81 atoms): 34 to 66 s each on one H200.", "HSE06 single point, with a search for lower states, in our DFT code (81 atoms): 12 s on one H200.", "DD-RSH-CAM single point, with a search for lower states, in our DFT code (81 atoms): 20 s on one H200.", "HSE06 single point of a reference in our DFT code (1 atoms): 16 s on 8 vCPUs (AMD EPYC).", "r²SCAN single point, with a search for lower states, in our DFT code, 4 runs (80 to 81 atoms): 42 to 113 s each on 8 vCPUs (AMD EPYC).", "r²SCAN single point of a reference in our DFT code (1 atoms): 4 s on 8 vCPUs (AMD EPYC).", "G₀W₀ of the host in our DFT code (40 atoms): 22 s on 16 vCPUs (AMD EPYC).", "G₀W₀ of a doped supercell in our DFT code (81 atoms): 213 s on 16 vCPUs (AMD EPYC)."]}